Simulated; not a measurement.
{"formula": "CeFeCl6", "space_group": "C2/m", "property": "band gap", "method": {"name": "HSE06, without phonons or spin–orbit coupling", "program": "dft", "known_error": "In our tests on 44 magnetic insulators of 3d metals, HSE06 missed the measured gap, mostly an edge of absorption, by 0.7 eV on average, and was usually too wide."}, "notes": ["Whether the gap is direct is judged in the zone of the magnetic cell, which is twice as large as the crystal's primitive cell and folds its bands.", "The remaining notes are on the crystal's structure and ground state.", "r²SCAN+U+rVV10 can choose the wrong magnetic order, or give one to a crystal that really has none."], "values": {"band_gap_eV": 1.6, "gap_type": "indirect, but nearly direct", "least_direct_gap_eV": 1.63, "sizes_of_the_largest_moments_within_atomic_spheres_μB": {"Fe": 3.64}}, "structure": {"cell": {"a": 6.3, "b": 10.965, "c": 6.291, "beta": 107.92}, "sites": [["Ce", "2a", 0, 0, 0], ["Fe", "2d", 0, 0.5, 0.5], ["Cl", "4i", 0.255, 0, 0.7381], ["Cl", "8j", 0.233, 0.3391, 0.7393]], "relaxed_in": "r²SCAN+U+rVV10 (U = 2.5 eV on Fe)", "starting_structure": "a calculated one from the Alexandria database"}, "ground_state": {"method": "r²SCAN+U+rVV10", "program": "dft", "energy_above_hull_meV_per_atom": 75, "band_gap_eV": 0.78, "magnetic_order": "antiferromagnetic"}, "run_times": {"this_property": ["HSE06 single point with band energies (16 atoms, 18 k-points, bands at 8 k-points, spin-polarised): 7.8 min on 16 vCPUs (Intel Xeon)."]}}